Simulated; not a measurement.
{"formula": "SrRhAs2", "space_group": "Imm2", "property": "orbital make-up of the electronic states", "method": {"name": "r²SCAN, with Löwdin's projections of the states", "program": "our DFT code", "known_error": "In our tests on 61 crystals, our DFT code and VASP agreed within 0.05 eV on a centre and 1 point on a share nine times in ten, but another choice of orbitals often changes a share by 10 to 60% of itself, and typically moves a centre by 0.1 eV, or by 0.3 for an early metal's d and 0.7 for a metal's p."}, "notes": ["Our DFT code projects the states on free atoms' orbitals, made orthogonal by Löwdin's method, and our own script averages over energy, so counts and shares are approximate.", "A shell's centre is the mean energy of the middle 80% of its filled states, over all its element's atoms, and its marks are the means around their 10% and 90% points. Its count includes its share of the bonds, so a formally empty shell has one too.", "Energies are from the Fermi level, and states are counted down to −12 eV, or −17 for As 4s and As 4p. A shell may have gaps between its marks, so its centre is a mean and needn't be a level. Weight in a distant band can pull a mark far out, and the centre too.", "Densities of states are of both spins, and are converged to about 5%, except beside narrow peaks and in dips. Those at the Fermi level are averaged over about 0.1 eV, so beside a steep edge they take in its tail.", "The rest of the states lies in shells that aren't named, such as most elements' outer s, or in no orbital, as between the atoms. Most metals' empty p shells aren't projected on, so their neighbours' counts and shares take in part of that weight.", "The empty d shell of Sr is projected on for the shares, and not for the counts.", "The d shell of Sr is wide enough to take in part of the neighbours' states, so its weight at the Fermi level can be too high."], "structure": {"cell": {"a": 4.028, "b": 21.406, "c": 4.13}, "sites": [["Sr", "4d", 0, 0.1139, 0], ["Rh", "4d", 0, 0.2506, 0.5011], ["As", "2a", 0, 0, 0.4873], ["As", "2b", 0, 0.5, 0.6006], ["As", "4d", 0, 0.3137, 1.0007]], "relaxed_in": "r²SCAN", "starting_structure": "a calculated one from the Alexandria database"}, "values": {"filled_shells": {"Rh 4d": {"electrons_per_atom": 8.2, "centre_eV": -3.39, "lower_mark_eV": -5.5, "upper_mark_eV": -1.6}, "As 4s": {"electrons_per_atom": 1.7, "centre_eV": -11.43, "lower_mark_eV": -12.8, "upper_mark_eV": -6.2}, "As 4p": {"electrons_per_atom": 3.8, "centre_eV": -3.54, "lower_mark_eV": -6.1, "upper_mark_eV": -1.0}}, "states_at_the_fermi_level_per_eV_per_atom": 0.52, "mean_states_per_eV_per_atom_in_ranges_from_the_fermi_level": {"−1.5 to 0 eV": 0.34, "−0.3 to 0 eV": 0.37, "0 to 0.3 eV": 0.7, "0 to 1.5 eV": 0.55}, "shares_at_the_fermi_level_percent": {"Rh 4d": 46, "As 4p": 31, "Sr 4d": 16, "As 4s": 2, "the rest": 6}, "states_at_the_fermi_level_per_eV_per_atom_of_its_element": {"Sr 4d": 0.32, "Rh 4d": 0.96, "As 4s": 0.017, "As 4p": 0.33}}, "ground_state": {"method": "r²SCAN", "program": "our DFT code", "energy_above_hull_meV_per_atom": 45, "magnetic_order": "none"}, "notes_on_the_results": {"notes": ["Within 1.5 eV of the Fermi level the density of states, per eV and atom and averaged over about 0.1 eV, is highest (0.74) at +0.20 eV. It stays above half of that from −0.13 to +1.23 eV. Within 1.5 eV of the Fermi level it is lowest (0.26) at the upper end of that range.", "The remaining notes are on the crystal's structure and ground state.", "Another structure of this formula, one from Alexandria in space group Cmcm, lies 6 meV per atom below the crystal."]}, "run_times": {"this_property": ["Our DFT code, r²SCAN single point with density of states, 2 runs (8 atoms, 9×9×9 k-mesh, 17×17×17 k-mesh for the density of states): 83 s to 2.8 min each on 16 vCPUs (Intel Xeon).", "Of these, the runs added for the analysis of the shells (methods run: r²SCAN) used 44 vCPU-minutes.", "Of these, the runs added for the analysis of the Fermi level (methods run: r²SCAN) used 22 vCPU-minutes.", "A calculation may also rest on runs that weren't added for it."]}}